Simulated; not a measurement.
{"formula": "Sr(NO2)2·H2O", "space_group": "P2_1", "property": "Bader charges", "method": {"name": "r²SCAN, with Bader's analysis of the density", "program": "our DFT code", "known_error": "In our tests on over 100 crystals, our DFT code's and VASP's mean charges of an element differed by 0.01 e in the median, and by about 0.3 e at most, in perchlorates, where our DFT code's match a calculation with all the electrons."}, "notes": ["Sites are numbered by element in the order of the structure's list, and are given only where an element's atoms differ by 0.05 e or more.", "A Bader charge is not an oxidation state: in a salt it's usually smaller, and in an alloy it also counts how the atoms share the space.", "Our own script averages the atoms' charges, and gives any maximum of the density on a bond between two like atoms of a non-metal or metalloid to those atoms.", "The remaining notes are on the crystal's structure and ground state.", "The gap in r²SCAN is typically 20 to 30% too narrow, by our tests."], "structure": {"cell": {"a": 4.488, "b": 8.905, "c": 12.54, "beta": 99.05}, "sites": [["Sr", "2a", 0.0706, 0, 0.4301], ["Sr", "2a", 0.1216, 0.7769, 0.0786], ["N", "2a", -0.0054, 0.6831, 0.8099], ["N", "2a", 0.422, 0.3786, 0.7653], ["N", "2a", 0.4719, 0.0145, 0.0027], ["N", "2a", 0.4735, 0.7614, 0.4828], ["H", "2a", 0.0896, 0.5695, 0.2823], ["H", "2a", 0.151, 0.8845, 0.672], ["H", "2a", 0.1525, 0.4698, 0.1905], ["H", "2a", 0.3999, 0.0093, 0.6843], ["O", "2a", 0.0017, 0.7113, 0.7122], ["O", "2a", 0.0293, 0.7962, 0.8705], ["O", "2a", 0.1455, 0.3467, 0.7573], ["O", "2a", 0.205, 0.9815, 0.6427], ["O", "2a", 0.2251, 0.5622, 0.2286], ["O", "2a", 0.246, 0.2766, 0.5094], ["O", "2a", 0.2526, 0.4932, 0.9955], ["O", "2a", 0.3797, 0.1393, 0.9633], ["O", "2a", 0.3914, 0.6323, 0.5054], ["O", "2a", 0.4873, 0.4603, 0.6919]], "relaxed_in": "r²SCAN", "starting_structure": "a calculated one from the Materials Project"}, "values": {"mean_charges_e": {"Sr": 1.7, "N": 0.49, "H": 0.62, "O": -0.79}, "charges_of_unlike_sites_e": {"N1": 0.53, "N2": 0.47, "N3": 0.49, "N4": 0.48, "O1": -0.68, "O2": -0.68, "O3": -0.68, "O4": -1.26, "O5": -1.25, "O6": -0.66, "O7": -0.65, "O8": -0.69, "O9": -0.67, "O10": -0.64}, "mean_basin_volumes_Å3": {"Sr": 16.7, "N": 11.2, "H": 2.0, "O": 15.6}}, "ground_state": {"method": "r²SCAN", "program": "our DFT code", "energy_above_hull_meV_per_atom": 103, "magnetic_order": "none"}, "notes_on_the_results": {"notes": ["The basins leave out 2% of the cell, where the density is under 0.001 electrons per bohr³."]}, "run_times": {"this_property": ["Our DFT code, r²SCAN single point with Bader charges (40 atoms, 84 k-points): 31 s on 16 vCPUs (AMD EPYC)."]}}